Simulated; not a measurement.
{"formula": "TiPt2", "space_group": "Cmcm", "property": "orbital make-up of the electronic states", "method": {"name": "r²SCAN, with Löwdin's projections of the states", "program": "our DFT code", "known_error": "In our tests on 61 crystals, our DFT code and VASP agreed within 0.05 eV on a centre and 1 point on a share nine times in ten, but another choice of orbitals often changes a share by 10 to 60% of itself, and typically moves a centre by 0.1 eV, or by 0.3 for an early metal's d and 0.7 for a metal's p."}, "notes": ["Our DFT code projects the states on free atoms' orbitals, made orthogonal by Löwdin's method, and our own script averages over energy, so counts and shares are approximate.", "A shell's centre is the mean energy of the middle 80% of its filled states, over all its element's atoms, and its marks are the means around their 10% and 90% points. Its count includes its share of the bonds, so a formally empty shell has one too.", "Energies are from the Fermi level, and states are counted down to −12 eV, or −17 for Ti 3d. A shell may have gaps between its marks, so its centre is a mean and needn't be a level. Weight in a distant band can pull a mark far out, and the centre too.", "Densities of states are of both spins, and are converged to about 5%, except beside narrow peaks and in dips. Those at the Fermi level are averaged over about 0.1 eV, so beside a steep edge they take in its tail.", "The rest of the states lies in shells that aren't named, such as most elements' outer s, or in no orbital, as between the atoms. Most metals' empty p shells aren't projected on, so their neighbours' counts and shares take in part of that weight.", "These states are calculated without spin–orbit coupling, which would split Pt 5d."], "caution": "The crystal's structure or ground state is in some doubt; see the notes after the results.", "structure": {"cell": {"a": 8.462, "b": 4.766, "c": 4.591}, "sites": [["Ti", "4c", 0, 0.2179, 0.25], ["Pt", "8g", 0.1617, 0.6932, 0.25]], "relaxed_in": "r²SCAN", "starting_structure": "a calculated one from the Alexandria database"}, "values": {"filled_shells": {"Ti 3d": {"electrons_per_atom": 2.8, "centre_eV": -2.35, "lower_mark_eV": -5.5, "upper_mark_eV": -0.2}, "Pt 5d": {"electrons_per_atom": 9.0, "centre_eV": -3.4, "lower_mark_eV": -5.5, "upper_mark_eV": -1.0}}, "states_at_the_fermi_level_per_eV_per_atom": 0.82, "mean_states_per_eV_per_atom_in_ranges_from_the_fermi_level": {"−1.5 to 0 eV": 1.07, "−0.3 to 0 eV": 1.0, "0 to 0.3 eV": 0.48, "0 to 1.5 eV": 0.57}, "shares_at_the_fermi_level_percent": {"Ti 3d": 46, "Pt 5d": 33, "the rest": 22}, "states_at_the_fermi_level_per_eV_per_atom_of_its_element": {"Ti 3d": 1.12, "Pt 5d": 0.4}}, "ground_state": {"method": "r²SCAN", "program": "our DFT code", "energy_above_hull_meV_per_atom": 60, "magnetic_order": "none"}, "notes_on_the_results": {"notes": ["Within 1.5 eV of the Fermi level the density of states, per eV and atom and averaged over about 0.1 eV, is highest (1.62) at −0.95 eV. Within 1.5 eV of the Fermi level it is lowest (0.37) at +0.25 eV.", "The remaining notes are on the crystal's structure and ground state.", "Another structure of this formula, one built by analogy with a form of TiPd₂, in space group Immm, lies 16 meV per atom below the crystal."]}, "run_times": {"this_property": ["Our DFT code, r²SCAN single point with density of states (6 atoms, 648 k-points, 3,584-point k-mesh for the density of states): 26 s on 16 vCPUs (Intel Xeon)."]}}